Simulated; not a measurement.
{"formula": "Sr2In2O5", "space_group": "Ima2", "property": "point defect", "of": {"defect": "interstitial In"}, "method": {"name": "r²SCAN supercell at one k-point, searched from several starting structures in PBEsol, relaxed in VASP, given its energies by single points in our DFT code, corrected for its size, and set against HSE06's band edges", "program": "VASP 6.6.1 for the supercells' structures, with our DFT code for their energies, our DFT code for the band edges and the permittivity, and pydefect 0.10.1 for the correction", "known_error": "This sort of defect wasn't checked systematically, but donors' levels deeper than 0.1 eV were 0.4 eV from measured ones on average, and anion vacancies' 0.6 eV; formation energies were 0.5 eV off for Schottky and Frenkel pairs, nearly all in halides, and a like calculation of neutral oxygen vacancies was 0.8 eV off. All those tests but the oxygen vacancies' had VASP's energies for the supercells, and not our DFT code's. The cells weren't relaxed again in our DFT code, which would usually change the energies only slightly."}, "notes": ["Charges from +3 to +1 were calculated, in a supercell of 90 atoms whose images lie 12.2 Å apart. There, at one mean-value k-point, away from Γ, VASP relaxed nine defect structures with PBEsol, and then, with r²SCAN, the best at each charge that the defect held. A relaxation stops, often at its first step in the second functional, once it is predicted to gain under 4 meV more in the first or 8 meV in the second, and that gain is counted. One that runs out of steps may have up to 50 meV left. The size correction (after Kumagai and Oba) uses a static permittivity of 11.4 to 15.8 by axis.", "Only its likeliest places were calculated, so a lower one may have been missed. Only the nearest neighbours are listed, so longer bonds may be left out.", "The remaining notes are on the crystal's structure and ground state.", "The gap of an oxide of Zn, Cd, In or tetravalent Sn in r²SCAN is often half the real one."], "caution": "Some of these results are doubtful; see the notes after them.", "structure": {"cell": {"a": 15.862, "b": 6.066, "c": 5.837}, "sites": [["Sr", "8c", 0.107, 0.025, 0], ["In", "4a", 0, 0, 0.4866], ["In", "4b", 0.25, 0.5634, 0.028], ["O", "4b", 0.25, 0.6178, 0.3858], ["O", "8c", 0.0161, 0.7442, 0.2403], ["O", "8c", 0.1385, 0.0782, 0.4436]], "relaxed_in": "r²SCAN", "starting_structure": "a measured one from the Crystallography Open Database"}, "values": {"host_band_gap_eV": 2.3, "stable_charges": null, "transition_levels": [{"charges": "+3/+2", "above_valence_band_eV": null, "below_conduction_band_eV": null}, {"charges": "+2/+1", "above_valence_band_eV": null, "below_conduction_band_eV": null}, {"charges": "+1/0", "above_valence_band_eV": 2.28, "below_conduction_band_eV": 0.03, "kind": "shallow donor"}], "formation_energy_with_fermi_level_at_valence_band_top_eV": {"+3": -2.65, "+2": null, "+1": 0.8, "0": 3.07}, "formation_energy_with_fermi_level_in_mid_gap_eV": null, "growth_for_these_energies": {"favours_the_defect": "most", "chemical_potentials_from_elements_at_0_K_eV": {"In": 0.0}, "in_equilibrium_with": ["the phases into which the crystal would decompose, in its place", "elemental In"]}, "opposite_growth": {"chemical_potentials_from_elements_at_0_K_eV": {"In": -3.22}, "in_equilibrium_with": ["the phases into which the crystal would decompose, in its place", "O₂ gas at 1000 K and 1 bar", "solid SrO from the Materials Project"], "adds_to_formation_energy_eV": 3.22}, "unpaired_electrons": {"+3": 0, "+2": 1, "+1": 0}}, "ground_state": {"method": "r²SCAN", "program": "our DFT code", "energy_above_hull_meV_per_atom": 46, "magnetic_order": "none"}, "notes_on_the_results": {"notes": ["Aligned by the mean electrostatic potential, HSE06's valence-band top lies 0.61 eV below r²SCAN's, and its conduction-band bottom 0.22 eV above r²SCAN's, whose gap is 1.47 eV with the supercell's settings. Unless it is said below, a deep level stays put while those edges move, so its depth changes by that edge's shift.", "The formation energies and levels are from single points in our DFT code with r²SCAN, at the same k-point, on the structures that VASP relaxed: the perfect cell's and the defect's at charges of +3, +2 and +1, and also as the trapped electron distorts it. The elements' energies are our DFT code's too, as the chemical potentials are. The structures, the spins, the orbitals that decide which states count, the band masses and the relaxation that follows a capture are VASP's. So are r²SCAN's own gap and band edges above.", "The charges' crossing (+3/+1) lies 1.72 eV above the valence-band top. The level (+1/0) is shallow: no supercell had that charge, and a hydrogen-like model with a calculated band mass of 0.33 free-electron masses binds it by roughly 0.027 eV.", "At a charge of +3, it has 5 O at 2.13 to 2.18 Å, and one In atom has moved 1.3 Å away from it. At a charge of +1, it has 2 O at 2.18 Å, and one In atom has moved 0.8 Å away from it. At a charge of +2 the defect has the localised electron. 35% of its orbital is on one In, with 39% in all on four O nearby. The In's 4 bonds to O, of 2.03 to 2.18 Å, lengthen by between 0.07 and 0.40 Å. The In moves 0.25 Å relative to those neighbours.", "These energies put the crystal 46 meV per atom above its competing phases of other formulas, so it is taken as level with them, which narrows the chemical potentials' range or fixes them.", "The following capture's numbers are only for information, and aren't settled, since the energy of one of its two charges isn't. At a charge of +2 the defect can capture a hole from the valence-band top, which frees 1.44 eV. The atoms then move, by 6.1 amu^½ Å in mass-weighted distance, and give 1.37 eV to phonons, so the emission peaks at 0.07 eV. Of that relaxation, 0.40 eV is the correction for the cell's size, mostly for the ions' polarisation beyond it. The motion and its forces are only those within the cell. By the forces that set off that motion, the phonons' mean energy is 39 meV, and so the Huang–Rhys factor is 35. That makes the band 0.55 eV wide at half its height in the cold, and 0.68 eV at 300 K. The two states' parabolas cross 0.00 eV up, which is the classical barrier to capture without light. Any error in HSE06's gap passes into these energies.", "No run was made at a charge of 0, so a deeper state there isn't ruled out. No run was made at a negative charge, since the search stops where PBEsol shows no level of the defect's own for more electrons, so such a state isn't ruled out.", "At a charge of +2 the electron is loosely trapped. In our tests such ones came out up to 1.1 eV deeper than in HSE06, so that charge's energy and levels aren't settled. That charge may be the lowest in mid-gap, so the energy there isn't settled.", "These numbers aren't settled, and are only for information. The charges that came out stable are +3, +2, +1 and 0. With the Fermi level at the valence-band top, the formation energy came out at −1.21 eV at a charge of +2. A localised carrier's energy is from an orbital of the distorted cell without it, and moves with its band edge from r²SCAN to HSE06. Counted from the valence-band top, the runs put the level (+3/+2) at 1.44 eV and the level (+2/+1) at 2.00 eV. In mid-gap the formation energy came out at 0.81 eV.", "O₂ is taken as no richer than at 1000 K and 1 bar, and all else is at 0 K. With the Fermi level less than 0.88 eV above the valence-band top its energy is below zero, so it would form until it had pushed the Fermi level back."]}, "run_times": {"this_property": ["Our DFT code, r²SCAN single point, 6 runs: from 14 s (18 atoms, 32 k-points) to 3.0 min (91 atoms, 1 k-point, spin-polarised, charged cell) on 4 vCPUs (Intel Xeon), summing to 7.3 min.", "Our DFT code, HSE06 single point (18 atoms, 64 k-points): 2.0 min on 16 vCPUs (AMD EPYC).", "Our DFT code, r²SCAN single point with band energies, 2 runs (18 atoms, 64 k-points): 25 s (bands at 4 k-points) and 28 s (bands at 15 k-points) on 4 vCPUs (Intel Xeon).", "Our DFT code, r²SCAN DFPT Γ-point phonons, permittivity and Born charges with their ground state (18 atoms, 120 k-points, further k-points of its own for the field's response): 1.8 min on 16 vCPUs (AMD EPYC).", "pydefect, finite-size charge corrections, 18 runs: 2 to 5 s each on 4 vCPUs, summing to 46 s.", "Its runs, timed or not, include those on the perfect crystal, and any on an element, but not those behind its hull of competing phases."]}}